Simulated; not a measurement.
{"formula": "B4C", "space_group": "R-3m", "property": "the electronic and static permittivities, Born charges and optical vibrations at Γ", "method": {"name": "the dielectric response, starting from the crystal as relaxed in RPBE", "program": "our DFT code", "run_in": "RPBE", "as_run": ["Our DFT code calculated the response to a field and the vibrations at Γ by perturbation theory in RPBE, for the relaxed crystal."], "by_quantity": ["birefringence: RPBE, of the electrons alone, at long wavelengths; in size", "refractive index: RPBE, of the electrons alone, at long wavelengths"], "in_general": "Perturbation theory gives the electronic permittivity and, except in most magnets, the Born charges. Where it can't take the ground state's functional, another stands in. Harmonic vibrations give the ions' part. Against measurements, r²SCAN's electronic permittivity was typically 5% off (HSE06's 2%), at worst 31% high or 66% low, and the top frequency 3%. Across 120 crystals, r²SCAN's static permittivity was typically 4% off below 20, and 21% above. Our DFT code gives the electrons' response and force constants. A repeat uses VASP. Our own scripts take slopes where runs give only forces or Berry phases, impose symmetry and sum rules, find the modes, and apply Gonze and Lee's formulas.", "caveats": ["This is the ideal B₁₂(CCC) structure that was first published. Real boron carbide has mostly B₁₁C icosahedra and C–B–C chains, and a model of that is calculated apart."]}, "notes": ["Our DFT code calculated the response to a field and the vibrations at Γ by perturbation theory in RPBE, for the relaxed crystal."], "values": {"electronic_permittivity": 8.3, "static_permittivity": 9.2, "refractive_index": 2.882, "birefringence": 0.304, "lowest_optical_vibration_at_Γ_in_cm⁻¹": 426, "highest_vibration_at_Γ_without_the_longitudinal_shift_in_cm⁻¹": 1678, "highest_vibration_at_Γ_with_the_longitudinal_shift_in_cm⁻¹": 1732}, "structure": {"cell": {"a": 5.676, "c": 12.182}, "sites": [["B", "18h", 0.108, 0.892, 0.3861], ["B", "18h", 0.166, 0.834, 0.1405], ["C", "3a", 0, 0, 0], ["C", "6c", 0, 0, 0.1099]], "relaxed_in": "RPBE", "starting_structure": "a calculated one from the Materials Project"}, "notes_on_the_results": {"notes": ["Electronic permittivity ε∞, with the ions held: 7.71 in the plane of a and b and 9.49 along c, with a mean of 8.30. Well below the gap and above the vibrations, the mean gives a refractive index of 2.882, and the birefringence is 0.304, with the higher index for a field along c.", "Born charges in e, as means over directions: B1 −0.07 (principal values −0.28, −0.20 and +0.27), B2 +0.27 (principal values −0.37, −0.10 and +1.28), C1 +2.92 (principal values +1.23, +1.23 and +6.29), C2 −2.06 (principal values −2.74, −1.72 and −1.72).", "Static permittivity, with the ions free and the cell held: 8.31 in the plane of a and b and 11.1 along c, with a mean of 9.25. Of the 0.94 that the ions add to the mean, 0.24 comes from the vibration at 826 cm⁻¹ (kinetic energy 96% B), 0.20 from that at 1678 cm⁻¹ (98% C) and 0.18 from that at 967 cm⁻¹ (88% B and 12% C). The polar vibrations' mean frequency, weighted by what each adds and taken over inverse squares, is 774 cm⁻¹.", "Optical vibrations at Γ, without the longitudinal shift, run from 426 to 1678 cm⁻¹, and number 42. The lowest one's kinetic energy is 71% C and 29% B, and the highest one's 98% C. With the field that a long polar wave brings, the highest frequency in any direction is 1732 cm⁻¹."]}, "run_times": {"this_calculation": ["Our DFT code, RPBE DFPT Γ-point phonons, permittivity and Born charges with their ground state (15 atoms, 5×5×5 k-mesh, 6×6×6 k-mesh for the field's response in a reduced basis): 31 s on 16 vCPUs (Intel Xeon)."]}}